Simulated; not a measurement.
{"formula": "La4AlSi", "space_group": "R3m", "property": "Bader charges", "method": {"name": "r²SCAN, with Bader's analysis of the density", "program": "our DFT code", "known_error": "In our tests on over 100 crystals, our DFT code's and VASP's mean charges of an element differed by 0.01 e in the median, and by about 0.3 e at most, in perchlorates, where our DFT code's match a calculation with all the electrons."}, "notes": ["Sites are numbered by element in the order of the structure's list, and are given only where an element's atoms differ by 0.05 e or more.", "A Bader charge is not an oxidation state: in a salt it's usually smaller, and in an alloy it also counts how the atoms share the space.", "Our own script averages the atoms' charges, and gives any maximum of the density on a bond between two like atoms of a non-metal or metalloid to those atoms.", "Electrons between the atoms, as in an electride, count as an atom's unless the density has a maximum there."], "caution": "The crystal's structure or ground state is in some doubt; see the notes after the results.", "values": {"mean_charges_e": {"La": 0.77, "Al": -1.18, "Si": -1.92}, "charges_of_unlike_sites_e": {"La1": 1.17, "La2": 0.31, "La3": 0.86, "La4": 1.02, "La5": 0.91, "La6": 0.65, "Si1": -1.86, "Si2": -1.93}, "mean_basin_volumes_Å3": {"La": 30.5, "Al": 31.8, "Si": 33.0}}, "structure": {"cell": {"a": 10.365, "c": 24.086}, "sites": [["La", "3a", 0, 0, 0], ["La", "9b", 0.1231, 0.8769, 0.6502], ["La", "9b", 0.1362, 0.8638, 0.4088], ["La", "9b", 0.1883, 0.8117, 0.8028], ["La", "9b", 0.1989, 0.8011, 0.9492], ["La", "9b", 0.2046, 0.7954, 0.1934], ["Al", "3a", 0, 0, 0.7724], ["Al", "9b", 0.2372, 0.7628, 0.5404], ["Si", "3a", 0, 0, 0.207], ["Si", "9b", 0.1454, 0.8546, 0.0685]], "relaxed_in": "r²SCAN", "starting_structure": "a calculated one from the Alexandria database"}, "ground_state": {"method": "r²SCAN", "program": "our DFT code", "energy_above_hull_meV_per_atom": 83, "magnetic_order": "antiferromagnetic"}, "notes_on_the_results": {"notes": ["The remaining notes are on the crystal's structure and ground state.", "The crystal's relaxation began in space group F-43m with 24 atoms in the primitive cell, and didn't keep that symmetry.", "DFT often gives a metal weak moments that the real one lacks, so this one's may not be real."]}, "run_times": {"this_property": ["Our DFT code, r²SCAN single point with Bader charges (48 atoms, 64 k-points, spin-polarised): 14 min on 16 vCPUs (Intel Xeon)."]}}